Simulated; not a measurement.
{"formula": "RbSb2S4", "space_group": "P-1", "property": "effective masses", "method": {"name": "r²SCAN+rVV10 without spin–orbit coupling or phonons, as the bare bands' conductivity masses, averaged over each edge's carriers at 300 K", "program": "The DFT code and BoltzTraP2 26.3.1", "known_error": "In our tests against HSE06 with spin–orbit coupling, r²SCAN's mean masses were 8% off for the electrons of 12 semiconductors and 13% off for the holes of nine, which were mostly too light."}, "notes": ["A carrier's mass is the harmonic mean over directions.", "The distance to the next band is the least at one k-point, among the states within 0.1 eV of the edge.", "Coordinates of k are in the reciprocal axes of the conventional cell.", "The remaining notes are on the crystal's structure and ground state.", "The gap in r²SCAN+rVV10 is typically 20 to 30% too narrow, by our tests."], "structure": {"cell": {"a": 6.267, "b": 6.727, "c": 9.362, "alpha": 81.13, "beta": 87.52, "gamma": 75.16}, "sites": [["Rb", "2i", 0.1795, 0.1718, 0.0675], ["Sb", "2i", 0.1619, 0.1829, 0.5519], ["Sb", "2i", 0.4282, 0.5968, 0.6768], ["S", "2i", 0.088, 0.4817, 0.7215], ["S", "2i", 0.2114, 0.8484, 0.3978], ["S", "2i", 0.3132, 0.9295, 0.7734], ["S", "2i", 0.3993, 0.5783, 0.0763]], "relaxed_in": "r²SCAN+rVV10", "starting_structure": "a calculated one from the Open Quantum Materials Database"}, "values": {"electron_mass_mₑ": 0.55, "electron_masses_by_direction_mₑ": {"at 17° from a": 0.23, "at 3° from [011]": 1.5, "at 27° from [1−11]": 2.2}, "electron_density_of_states_mass_mₑ": 0.94, "effective_density_of_conduction_states_at_300_K_per_cm3": 2.3e+19, "conduction_bottom_at": "zone-boundary point k = (0.5, 0.5, 0)", "distance_to_the_next_conduction_band_eV": 0.38, "hole_mass_mₑ": 1.2, "hole_masses_by_direction_mₑ": {"at 22° from a": 0.8, "at 19° from [011]": 0.99, "at 7° from [1−11]": 2.9}, "hole_density_of_states_mass_mₑ": 1.5, "effective_density_of_valence_states_at_300_K_per_cm3": 4.5e+19, "valence_top_at": "zone-boundary point k = (0, 0, 0.5)", "distance_to_the_next_valence_band_eV": 0.46}, "ground_state": {"method": "r²SCAN+rVV10", "program": "dft", "energy_above_hull_meV_per_atom": 0, "magnetic_order": "none"}, "run_times": {"this_property": ["r²SCAN+rVV10 single point with band energies, 5 runs (14 atoms, 24 k-points): from 15 s (bands at 291 k-points) to 41 s (bands at 320 k-points) on 16 vCPUs (Intel Xeon), summing to 2.4 min.", "BoltzTraP2, band interpolation and Boltzmann transport (14 atoms, 4 bands, 587 irreducible k-points): 5 s on 4 vCPUs (AMD EPYC).", "Together these used 38 vCPU-minutes."]}}